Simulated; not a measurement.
{"material": "amorphous Si₆₁Mg₃₉ oxynitride with 26% N", "family": "silicate glasses and oxynitrides", "design": {"base": "Si", "second": "Mg", "second_percent": 39, "third": null, "third_percent": 0, "fourth": null, "fourth_percent": 0, "nitrogen": 26}, "nominal_atomic_percent": {"Mg": 16.08, "N": 15.28, "O": 43.48, "Si": 25.16}, "method": "One cell of this glass, which learned potentials quenched from the melt and DFT then relaxed. One cell's values scatter about the glass's. Springs kept the hot anions from pairing. So fast a quench leaves more disorder than a real glass has, and the composition may really crystallise or unmix. VASP then calculated the cells in r²SCAN+rVV10 at one k-point, without spin. A cell counts as relaxed if no force is over 0.15 eV/Å. A learned potential proposes how the ions follow a strain or a field, and directions in which it slides are pinned. That can leave one cell's modulus a fifth too high. The moduli are Voigt's averages, an upper bound. Neighbours are counted within 1.32 times the cation's usual distance to its three nearest anions, and their means are over the cations. The mean bond length averages each kind of bond's median. The formation energy is from the elements' crystals and molecules, whose runs had their own cutoff and k-meshes, with no correction. The electrons' responses are plain r²SCAN's. The spectrum is of independent electrons on a finer mesh, with the empty bands raised by HSE06's shift. Tauc's line is fitted where α is 30,000 to 200,000 per cm, and no gap is given where it ends well below the cells' lowest transitions. The index is at 633 nm, from ε∞ in a finite field, with that spectrum's dispersion.", "check_against_measurements": {"summary": "Against measurements on dense films and bulk glasses of oxides and oxynitrides, this method's mean error, and its root-mean-square error in a change, were: density 1% low and 5% (45 cases); Young's modulus 18% low and 21% (29 cases); index 1% high and 3% (34 cases); dielectric constant κ 3% low and 37% (76 cases); Tauc gap 13% low and 23% (31 cases, and 1 with no value). Over amorphous materials of all sorts, they were 1% high and 2% for 50 bond lengths, and 1% high and 13% for 53 coordination numbers. No formation energy or thermal conductivity was compared.", "properties": {"density": {"bar": "met", "least_change_taken_as_resolved": "12%"}, "Young's modulus": {"bar": "missed, with an error in a change of 21% (23% among films), against a bar of 11% and 64% for predicting no change", "least_change_taken_as_resolved": "26%"}, "refractive index": {"bar": "missed, with an error in a change of 4.1% among films, against a bar of 3.5% and 19% for predicting no change", "least_change_taken_as_resolved": "7%"}, "dielectric constant κ": {"bar": "missed, with an error in a change of 37% (45% among films), against a bar of 15% and 90% for predicting no change", "least_change_taken_as_resolved": "45%"}, "Tauc gap": {"bar": "missed, with an error in a change of 23%, against a bar of 9% and 39% for predicting no change", "least_change_taken_as_resolved": "26%"}, "mean bond length": {"bar": "missed, with an error in a change of 2.7% among films, against a bar of 2% and 22% for predicting no change", "least_change_taken_as_resolved": "4%"}, "mean coordination number": {"bar": "missed, with an error in a change of 13% (15% among films), against a bar of 10% and 69% for predicting no change", "least_change_taken_as_resolved": "17%"}}}, "atoms_in_the_cell": {"Mg": 17, "N": 16, "O": 45, "Si": 26}, "density_g_per_cm3": 2.837, "youngs_modulus_gpa": 121.046, "mean_coordination": 4.302, "mean_bond_length_angstrom": 1.841, "formation_energy_ev_per_atom": -2.449, "bulk_modulus_gpa": 74.005, "shear_modulus_gpa": 49.31, "failures": [], "structure_from_the_learned_potential": {"cubic_cell_side_angstrom": 10.708, "positions_angstrom": {"Mg": [[3.985, 0.714, 3.64], [5.4, 10.294, 5.853], [10.317, 2.327, 8.202], [1.417, 8.274, 0.463], [2.345, 0.641, 9.917], [7.841, 5.496, 6.503], [5.155, 7.231, 8.304], [5.561, 7.657, 5.04], [9.712, 10.65, 5.893], [4.625, 3.497, 2.131], [10.48, 5.266, 4.569], [0.559, 0.134, 2.592], [5.994, 2.797, 5.277], [10.244, 6.72, 2.223], [1.87, 8.012, 6.681], [7.321, 2.344, 9.641], [2.428, 5.208, 1.06]], "N": [[5.617, 2.844, 8.464], [1.961, 1.761, 3.366], [6.725, 4.897, 2.181], [9.71, 6.666, 8.686], [5.855, 7.674, 1.603], [7.232, 6.584, 4.596], [5.835, 0.172, 7.903], [6.812, 0.881, 0.248], [8.025, 9.505, 5.06], [6.302, 5.494, 8.127], [7.67, 6.794, 10.39], [4.863, 9.259, 4.027], [9.93, 7.466, 4.167], [10.516, 3.273, 4.497], [7.732, 3.847, 4.949], [10.595, 9.052, 7.355]], "O": [[4.687, 4.32, 6.327], [4.123, 5.464, 2.07], [2.238, 4.056, 5.047], [3.29, 7.892, 2.339], [9.229, 1.921, 6.576], [7.321, 10.511, 2.624], [4.846, 1.6, 2.074], [0.289, 10.111, 4.497], [4.641, 3.549, 4.045], [1.486, 6.014, 2.765], [6.322, 0.967, 4.797], [0.715, 0.795, 8.638], [8.585, 2.937, 1.595], [0.789, 8.837, 2.379], [8.115, 9.154, 8.389], [3.735, 6.164, 4.584], [4.656, 9.925, 1.286], [3.853, 0.799, 5.593], [2.186, 10.024, 7.065], [1.686, 9.405, 9.612], [9.841, 5.236, 6.426], [7.975, 9.2, 0.568], [3.283, 1.427, 8.046], [1.369, 6.134, 7.549], [0.388, 2.734, 1.17], [5.855, 8.47, 6.953], [10.275, 7.623, 0.481], [1.834, 7.848, 4.638], [4.324, 1.002, 10.16], [0.153, 4.098, 8.634], [5.913, 8.603, 9.585], [3.323, 7.427, 7.99], [1.451, 1.751, 6.08], [8.827, 1.232, 4.223], [9.503, 0.558, 1.289], [3.596, 4.886, 8.6], [9.016, 5.217, 2.901], [5.359, 5.685, 10.598], [1.863, 0.704, 1.052], [8.531, 7.434, 6.541], [9.26, 2.113, 9.873], [9.564, 5.255, 0.56], [2.129, 6.409, 10.241], [2.862, 3.331, 1.176], [7.478, 4.186, 10.422]], "Si": [[8.428, 7.86, 4.92], [3.772, 4.521, 4.967], [5.239, 0.685, 0.812], [10.592, 5.414, 7.83], [9.08, 2.661, 5.087], [0.953, 9.959, 8.279], [2.579, 6.17, 8.702], [6.761, 5.484, 9.765], [8.257, 4.489, 1.314], [7.579, 0.153, 4.167], [7.575, 5.132, 3.755], [6.813, 8.15, 0.241], [2.665, 0.84, 6.64], [7.917, 0.006, 1.146], [5.009, 4.312, 7.962], [5.531, 5.996, 1.521], [4.746, 8.768, 2.447], [9.68, 2.124, 0.707], [2.661, 6.912, 3.489], [4.865, 1.344, 8.589], [1.33, 2.661, 4.674], [9.383, 6.614, 10.339], [0.453, 8.612, 3.964], [1.86, 2.194, 1.717], [6.507, 9.411, 8.197], [9.27, 8.122, 7.81]]}}, "structure_relaxed_by_dft": {"cubic_cell_side_angstrom": 10.69, "positions_angstrom": {"Mg": [[3.998, 0.711, 3.638], [5.403, 10.278, 5.839], [10.306, 2.322, 8.187], [1.422, 8.27, 0.46], [2.347, 0.641, 9.896], [7.814, 5.499, 6.486], [5.144, 7.222, 8.303], [5.521, 7.635, 5.046], [9.682, 10.647, 5.883], [4.623, 3.492, 2.122], [10.472, 5.264, 4.553], [0.582, 0.133, 2.598], [5.978, 2.791, 5.284], [10.219, 6.711, 2.216], [1.873, 7.999, 6.663], [7.316, 2.331, 9.619], [2.406, 5.188, 1.055]], "N": [[5.613, 2.836, 8.452], [1.972, 1.765, 3.363], [6.708, 4.888, 2.172], [9.683, 6.647, 8.666], [5.843, 7.664, 1.607], [7.199, 6.577, 4.586], [5.828, 0.177, 7.875], [6.811, 0.868, 0.241], [8.002, 9.501, 5.061], [6.295, 5.484, 8.117], [7.657, 6.775, 10.388], [4.84, 9.243, 4.03], [9.896, 7.452, 4.16], [10.495, 3.272, 4.478], [7.714, 3.843, 4.943], [10.582, 9.026, 7.341]], "O": [[4.683, 4.319, 6.322], [4.098, 5.465, 2.08], [2.239, 4.057, 5.04], [3.272, 7.885, 2.33], [9.199, 1.929, 6.575], [7.318, 10.475, 2.614], [4.85, 1.6, 2.072], [0.288, 10.099, 4.503], [4.654, 3.56, 4.035], [1.474, 5.993, 2.765], [6.297, 0.975, 4.76], [0.72, 0.793, 8.619], [8.583, 2.929, 1.609], [0.784, 8.822, 2.38], [8.1, 9.14, 8.376], [3.734, 6.164, 4.583], [4.646, 9.907, 1.279], [3.862, 0.823, 5.585], [2.188, 10.006, 7.035], [1.709, 9.384, 9.586], [9.812, 5.223, 6.407], [7.982, 9.175, 0.567], [3.275, 1.425, 8.038], [1.362, 6.123, 7.528], [0.403, 2.727, 1.163], [5.841, 8.451, 6.945], [10.271, 7.609, 0.477], [1.82, 7.826, 4.632], [4.322, 1.0, 10.142], [0.158, 4.093, 8.629], [5.901, 8.594, 9.578], [3.318, 7.409, 7.962], [1.446, 1.755, 6.069], [8.81, 1.231, 4.222], [9.501, 0.554, 1.285], [3.583, 4.867, 8.592], [8.993, 5.213, 2.902], [5.342, 5.672, 10.584], [1.878, 0.689, 1.053], [8.506, 7.423, 6.529], [9.251, 2.113, 9.854], [9.552, 5.242, 0.562], [2.121, 6.403, 10.226], [2.875, 3.321, 1.158], [7.462, 4.166, 10.412]], "Si": [[8.395, 7.854, 4.913], [3.773, 4.519, 4.962], [5.238, 0.68, 0.809], [10.567, 5.403, 7.812], [9.062, 2.666, 5.078], [0.957, 9.936, 8.261], [2.568, 6.156, 8.685], [6.751, 5.471, 9.756], [8.244, 4.48, 1.32], [7.563, 0.155, 4.154], [7.547, 5.122, 3.752], [6.806, 8.136, 0.247], [2.663, 0.845, 6.625], [7.919, 10.69, 1.139], [5.005, 4.305, 7.958], [5.51, 5.988, 1.523], [4.731, 8.754, 2.444], [9.673, 2.122, 0.708], [2.652, 6.9, 3.48], [4.86, 1.339, 8.575], [1.326, 2.663, 4.663], [9.371, 6.602, 10.32], [0.436, 8.599, 3.962], [1.875, 2.184, 1.711], [6.493, 9.4, 8.185], [9.252, 8.105, 7.797]]}}, "run_times": ["melt and quench on the learned potential PET-MAD-S 1.6 (with VASP's single points, to correct its pressure), 6 runs (97 to 104 atoms): 6,625 to 10,714 s each on 4 vCPUs (AMD EPYC).", "r²SCAN+rVV10 relaxation in VASP, 6 runs (97 to 104 atoms): 228 to 1,828 s each on 16 vCPUs (AMD EPYC).", "r²SCAN response to a field in VASP, 4 runs (97 to 104 atoms): 619 to 1,552 s each on 16 vCPUs (AMD EPYC, Intel Xeon).", "r²SCAN+rVV10 force constants in VASP, 4 runs (97 to 104 atoms): 424 to 794 s each on 16 vCPUs (AMD EPYC).", "r²SCAN+rVV10 elastic constants in VASP, 6 runs (97 to 104 atoms): 650 to 1,126 s each on 16 vCPUs (AMD EPYC).", "HSE06 levels in VASP, 4 runs (97 to 104 atoms): 90 to 148 s each on 16 vCPUs (AMD EPYC).", "r²SCAN optical spectrum in VASP, 4 runs (97 to 104 atoms): 338 to 742 s each on 16 vCPUs (AMD EPYC, Intel Xeon)."]}